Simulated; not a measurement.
{"formula": "LaMgPtAu", "space_group": "R3m", "property": "Bader charges", "method": {"name": "r²SCAN, with Bader's analysis of the density", "program": "our DFT code", "known_error": "In our tests on over 100 crystals, our DFT code's and VASP's mean charges of an element differed by 0.01 e in the median, and by about 0.3 e at most, in perchlorates, where our DFT code's match a calculation with all the electrons."}, "notes": ["A Bader charge is not an oxidation state: in a salt it's usually smaller, and in an alloy it also counts how the atoms share the space.", "Our own script averages the atoms' charges, and gives any maximum of the density on a bond between two like atoms of a non-metal or metalloid to those atoms.", "Electrons between the atoms, as in an electride, count as an atom's unless the density has a maximum there.", "The values leave out spin–orbit coupling."], "values": {"mean_charges_e": {"La": 1.61, "Mg": 1.54, "Pt": -1.79, "Au": -1.36}, "mean_basin_volumes_Å3": {"La": 21.9, "Mg": 6.6, "Pt": 31.3, "Au": 29.8}}, "structure": {"cell": {"a": 4.592, "c": 14.727}, "sites": [["La", "3a", 0, 0, 0], ["Mg", "3a", 0, 0, 0.491], ["Pt", "3a", 0, 0, 0.7854], ["Au", "3a", 0, 0, 0.2134]], "relaxed_in": "r²SCAN", "starting_structure": "a calculated one from the Alexandria database"}, "ground_state": {"method": "r²SCAN", "program": "our DFT code", "energy_above_hull_meV_per_atom": 15, "magnetic_order": "none"}, "run_times": {"this_property": ["Our DFT code, r²SCAN single point with Bader charges (4 atoms, 2,560 k-points): 29 s on 4 vCPUs (AMD EPYC)."]}}